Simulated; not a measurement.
{"subject": "In₂O₃ with Y on 1.56% of the In sites (4.8×10²⁰ cm⁻³)", "series": ["Dopants on 1.56% of the In sites of In₂O₃ (4.8×10²⁰ cm⁻³)", "Y on In in In₂O₃"], "host": {"name": "In₂O₃", "space_group": "Ia-3", "conventional_vectors_ang": {"a": [0.0, 0.0, -10.157], "b": [0.0, 10.157, 0.0], "c": [10.157, 0.0, 0.0]}, "about": "Its lattice was relaxed beforehand in our DFT code, with r²SCAN.", "conduction_edge_at": "Γ", "valence_edge_at": "0.19 of the way from Γ to H"}, "cell": {"about": "One neutral dopant in a periodic cell with the undoped lattice, so the dopants form an ordered array, all of them substitutional, with no pairs, clusters or compensating defects. It doesn't show whether so much can be dissolved, or how much of it would be active in a real sample. In particular, one neutral dopant can't form a negative DX centre by taking another's electron.", "formula": "In63O96Y", "nearest_dopants_apart_ang": 14.4, "vectors_ang": [[0.0, 10.157, 10.157], [10.157, 0.0, 10.157], [10.157, 10.157, 0.0]]}, "structure": {"method": "r²SCAN in VASP 6.6.1 (our patched build), on a k-mesh of 3×3×3, through Γ, with our own optimiser. PBEsol first relaxed 12 starts with no symmetry in a cell of 80 atoms: the dopant on each of the 2 distinct sites, and on the best one or two, with its neighbours moved out or in, with a bond broken in either of two ways, and shaken. r²SCAN then relaxed the lowest few there, each with the symmetry that it nearly had, and the best once more with no symmetry and a bond stretched. The lowest, and up to three others that might be lower at this concentration, were then relaxed in this cell. A form with less symmetry is taken only if it's lower by about 0.03 eV. In r²SCAN, a dopant whose valence differs from the replaced atom's began with a moment, and unless one is given lost it, or was lower without it. A hybrid's own relaxation, which wasn't run, might trap a carrier that this leaves free.", "site": "In 24d, beside 6 O", "point_group": "2", "keeps_the_site's_symmetry": true, "dopant's_move_ang": 0.0, "bonds_ang": ["O 2.199", "O 2.199", "O 2.252", "O 2.252", "O 2.302", "O 2.302"], "the_replaced_atom's_bonds_ang": ["O 2.135", "O 2.135", "O 2.205", "O 2.205", "O 2.228", "O 2.228"], "atoms_near_the_dopant_ang": ["Y 0.000 0.000 0.000", "O -1.588 -0.998 -1.149", "O -1.588 0.998 1.149", "O 0.813 1.360 -1.601", "O 0.813 -1.360 1.601", "O 1.248 -1.485 -1.240", "O 1.248 1.485 1.240", "In 2.212 0.014 2.553", "In 2.212 -0.014 -2.553", "In 2.214 -2.556 0.340", "In 2.214 2.556 -0.340", "In -0.349 -2.217 -2.563", "In -0.349 2.217 2.563", "O 3.538 0.964 -1.113", "O 3.538 -0.964 1.113", "In -0.332 2.887 -2.548", "In -0.333 -2.887 2.548", "In -2.904 -0.016 -2.555", "In -2.904 0.016 2.555", "In -2.899 -2.549 -0.350", "In -2.899 2.549 0.351", "O -1.457 1.336 -3.501", "O -1.457 -1.336 3.501", "O 0.857 -0.974 -3.973", "O 0.857 0.974 3.973"], "other_forms": [{"energy_over_it_eV": 0.08, "site": "In 8b, beside 6 O", "point_group": "-3", "keeps_the_site's_symmetry": true, "dopant's_move_ang": 0.0, "bonds_ang": ["O 2.255", "O 2.255", "O 2.255", "O 2.255", "O 2.255", "O 2.255"]}], "notes": ["Another site or form lies close, and the other methods might prefer it."]}, "lattice_strain": {"method": "r²SCAN in VASP 6.6.1 (our patched build): the doped cell's stress, less the undoped cell's and corrected for the plane waves' cutoff and the forces left on its atoms, over the host's stiffness. This is the strain that would free the cell, to first order, averaged over the dopant's orientations. It includes the free carriers' own effect. The bands below are at the undoped lattice, and the gap's further change is the undoped host's under this strain, in r²SCAN.", "known_error": "Against measured lattices, for 17 dopants in Si, Ge, diamond, GaAs, GaSb and two oxides, the median error in the strain over the dopants' density was 0.25 Å³, or 9%, with every sign right, which passed our check. In those oxides, Nb's in SrTiO₃ was 1% too large, and Sn's in In₂O₃ 37% too small. It has no layered host.", "mean_linear_strain_percent": 0.075, "linear_strain_over_the_dopants'_density_ang3": 1.57, "gap's_further_change_eV": -0.013}, "bands": {"method": "Each method is a self-consistent run in VASP 6.6.1 (our patched build) on the structure above, with a Gaussian smearing of 0.08 eV and no spin–orbit coupling. Our own script unfolds its orbitals by projecting them on the host's Bloch states. A doped cell's band edge is where most of the weight of the host's edge state has gone, so the dopant's own states may lie in the gap beyond it. Where the dopant splits degenerate states, an edge or valley is the mean of those that fold onto one k-point of the cell. Changes are from the same cell with no dopant, and an edge's own shift is against the mean potential at the cores of the host's atoms beyond the dopant's neighbours. A share on an atom is that of the weight within all the atoms' spheres. Carriers count as free where over half of their orbital (or 35%, if that gives a whole number of them) lies on the host's few states nearest the edge, or nearly all on its nearest dozen, and the edge itself holds some. Two filled orbitals that share one such state evenly count as one. The plane waves reach 430 eV, with the PAW files In_d_GW, O_GW and Y_sv. The array folds host states near the conduction edge onto each other, and the dopant's self-consistent potential mixes them. The scattering potential is the root-mean-square matrix element between those that first become nearly level, about 0.99 eV from the edge and 0.54 Å⁻¹ apart, times the cell's volume. Where a second band is nearly level at the same wavevector, the mean includes the element with it too, which may be zero by symmetry. In the Born approximation the rate of scattering between them goes as its square. It isn't a mobility, and says nothing of scattering between other states. It's left out where the dopant mixes them strongly with further levels.", "known_error": "For 11 isovalent dopants in tetrahedral hosts and In₂O₃, HSE06's change of gap, with the lattice free, always had the measured sign, and a median error of 0.02 eV, or 18% (15 to 34% in the meta-GGAs). It missed our check on the differences between one host's dopants. In our tests on F in ZnO and Al in Si, a cutoff of 620 eV with finer grids moved the meta-GGAs' change of gap, Fermi level and mass by at most 1%. For Al in 54 atoms of Si, a finer k-mesh moved HSE06's by 3%, 1% and under 1%. The array's shape matters. For 147 dopants in two shapes of cell, scaled to one concentration, r²SCAN's change of gap differed by a median of 0.012 eV (28% of it), and for one in ten by over 0.04 eV, or more than its own size. ", "r²SCAN, a meta-GGA": {"k_mesh": "3×3×3, through Γ", "spin": "It was run without spin.", "outcome": "It gives no free carriers.", "undoped_gap_eV": 1.647, "gap_change_eV": 0.057, "conduction_edge": {"shift_eV": 0.049, "weight_kept_percent": 98, "on_the_dopant_percent": 0.3}, "valence_edge": {"shift_eV": -0.007, "weight_kept_percent": 99, "on_the_dopant_percent": 0.1}, "gap_between_the_cell's_filled_and_empty_bands_at_the_k_points_run_eV": 1.7, "conduction_band_at_the_level_that_one_electron_for_each_dopant_would_reach": {"slope_over_the_undoped_band's": 0.99, "with_only_the_seven_nearest_put_down_to_the_array": 0.99, "with_the_array's_own_slowing": 0.98, "weight_kept_percent": 98, "on_the_dopant_percent": 0.3, "on_the_replaced_atom_when_undoped_percent": 0.9}, "scattering_potential_for_electrons_eV_ang3": 56.0}, "TASK, a meta-GGA made for band gaps": {"k_mesh": "3×3×3, through Γ", "spin": "It was run without spin.", "outcome": "It gives no free carriers.", "undoped_gap_eV": 2.666, "gap_change_eV": 0.056, "conduction_edge": {"shift_eV": 0.049, "weight_kept_percent": 98, "on_the_dopant_percent": 0.3}, "valence_edge": {"shift_eV": -0.008, "weight_kept_percent": 99, "on_the_dopant_percent": 0.0}, "gap_between_the_cell's_filled_and_empty_bands_at_the_k_points_run_eV": 2.719, "conduction_band_at_the_level_that_one_electron_for_each_dopant_would_reach": {"slope_over_the_undoped_band's": 0.99, "with_only_the_seven_nearest_put_down_to_the_array": 0.99, "with_the_array's_own_slowing": 0.98, "weight_kept_percent": 98, "on_the_dopant_percent": 0.2, "on_the_replaced_atom_when_undoped_percent": 0.9}, "scattering_potential_for_electrons_eV_ang3": 65.0}, "LAK, a meta-GGA made for gaps and bonding": {"k_mesh": "3×3×3, through Γ", "spin": "It was run without spin.", "outcome": "It gives no free carriers.", "undoped_gap_eV": 1.917, "gap_change_eV": 0.055, "conduction_edge": {"shift_eV": 0.048, "weight_kept_percent": 98, "on_the_dopant_percent": 0.3}, "valence_edge": {"shift_eV": -0.007, "weight_kept_percent": 98, "on_the_dopant_percent": 0.0}, "gap_between_the_cell's_filled_and_empty_bands_at_the_k_points_run_eV": 1.969, "conduction_band_at_the_level_that_one_electron_for_each_dopant_would_reach": {"slope_over_the_undoped_band's": 0.99, "with_only_the_seven_nearest_put_down_to_the_array": 0.99, "with_the_array's_own_slowing": 0.98, "weight_kept_percent": 98, "on_the_dopant_percent": 0.3, "on_the_replaced_atom_when_undoped_percent": 0.9}, "scattering_potential_for_electrons_eV_ang3": 55.0}, "no_result": {"HSE06": "It wasn't run in this cell."}, "agreement": "The methods agree on the number of free carriers. At the undoped lattice the gap widens in r²SCAN, TASK and LAK."}, "run_times": ["PBEsol relaxation of a doped cell in VASP, 12 runs (80 atoms): 344 to 823 s each on 8 vCPUs (AMD EPYC).", "r²SCAN relaxation of a doped cell in VASP, 5 runs (80 to 160 atoms): 1,079 to 11,941 s each on 32 vCPUs (AMD EPYC, Intel Xeon).", "r²SCAN bands of the doped cell in VASP (160 atoms): 8,745 s on 32 vCPUs (AMD EPYC).", "r²SCAN bands of the undoped cell in VASP (160 atoms): 5,321 s on 32 vCPUs (Intel Xeon).", "TASK bands of the doped cell in VASP (160 atoms): 8,877 s on 32 vCPUs (AMD EPYC).", "TASK bands of the undoped cell in VASP (160 atoms): 5,901 s on 32 vCPUs (AMD EPYC).", "LAK bands of the doped cell in VASP (160 atoms): 8,336 s on 32 vCPUs (Intel Xeon).", "LAK bands of the undoped cell in VASP (160 atoms): 6,269 s on 32 vCPUs (AMD EPYC).", "r²SCAN stress of the doped cell in VASP (160 atoms): 13,134 s on 32 vCPUs (AMD EPYC).", "r²SCAN stress of the undoped cell in VASP (160 atoms): 5,708 s on 32 vCPUs (Intel Xeon)."]}